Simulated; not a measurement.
{"fragment": "CH3NCH", "formula": "C2H4N", "face": "NiSi₂(111)", "about": "Part of a network of reactions for the thermal atomic layer deposition of NiSi2 on itself. The slab was cut from the crystal at rev-vdW-DF2's lattice (a = 5.437 Å), and is 10.9 Å thick, with its lowest 50% of atoms held and Si outermost. In rev-vdW-DF2 it had the lowest surface energy of 18 endings of 9 low-index faces that aren't polar, each in its smallest cell, at chemical potentials midway between those of the film's equilibria with its two neighbouring solids. In rev-vdW-DF2's tests of this slab with Cl, CO and an adatom, a finer k-mesh than the energies' moved an energy of adsorption by up to 0.02 eV (2.5%), a wider cell (where the site was the same) by 0.009 eV (1.1%), and more held layers by 0.01 eV (1.2%), where the percentages are of those energies' mean size.", "method": "Plane-wave PAW DFT. rev-vdW-DF2 made the structures and vibrations, from starts that learned potentials proposed, and r²SCAN+rVV10, optB88-vdW and RPBE are single points on those structures. optB88-vdW is close kin to rev-vdW-DF2, so their agreement shows little, and RPBE has no dispersion, so it binds large fragments too weakly. A star marks what is adsorbed. Each fragment is alone in its cell on a clean face, where a film that grows is crowded and rough. Energies are electronic, with no zero-point energy unless they say so. The slab is Ni36Si72, with its lowest 54 atoms held, in a cell of 1.15 nm² by 27.5 Å, with a dipole correction. Its k-mesh is 2×2 shifted for structures and 3×3 shifted for energies, which are extrapolated from a Gaussian smearing of 0.2 eV. Each energy had a search for lower electronic states. rev-vdW-DF2's also tested for a magnet, and the other methods have spin only where it found one. Free molecules and solids were relaxed in rev-vdW-DF2 too, in cells and meshes of their own, and each method has one cutoff for them and the slab. Atoms count as bonded within 1.22 times the sum of their covalent radii plus 0.1 Å, and hollows of different stacking aren't told apart. Wavenumbers are with the slab held still, so by the reduced mass the stretch of a bond to one of its atoms is too low, by up to about half where that atom is much the lighter.", "search": "The learned potential PET-MAD relaxed 112 starts, which were made by docking it at random sites. It then tried 64 changes to the lowest. Another learned potential relaxed 144 more starts. DFT relaxed 2 of the proposed structures.", "known_errors": ["Against 9 binding energies of H, O and small molecules on Ru, Rh and Ir, derived from measurements, the mean absolute error was 0.33 eV (29% of the mean size) in rev-vdW-DF2, 0.49 (43%) in r²SCAN+rVV10, 0.33 (29%) in optB88-vdW and 0.29 (25%) in RPBE. In rev-vdW-DF2, all of them were too strong. RPBE's error is mostly that of NH₃ and two alkanes, which it binds too weakly or not at all. In rev-vdW-DF2, 7 differences between them of over 0.2 eV (0.61 on average) were 25% off, and 100% had the right sign. So rev-vdW-DF2 missed our pass mark (0.2 eV and 25%, with differences under 50% off and 85% right in sign). Trends between faces are barely tested. No measured case had a halogen, a precursor or a large ligand, or was on Mo or a compound.", "A random 75 early fragments were searched again, about three times as hard and from another seed. In rev-vdW-DF2 that found a state over 0.1 eV lower (3% of a mean formation energy) in 6 of them, by at most 0.8 eV. The larger ones among them had had about 50 to 65 starts on PET-MAD, where later ones have 112."], "formation_energy_eV": {"reaction": "2 CH4(g) + NH3(g) → CH3NCH* + 3.5 H2(g)", "rev-vdW-DF2": 2.36, "r²SCAN+rVV10": 2.67, "optB88-vdW": 2.29, "RPBE": 3.32, "range": "1.03 eV, 39% of their mean size (0.38 eV without RPBE)", "signs": "agree"}, "in_rev-vdW-DF2": {"bonded": "C to 1 Ni and 1 Si; N to 1 Si", "bonds_to_the_slab_Å": {"C1–Si(s)": [1.93], "C1–Ni(s)": [2.06], "N3–Si(s)": [1.78]}, "own_bonds_Å": {"C1–H2": 1.11, "C1–N3": 1.41, "N3–C4": 1.45, "C4–H5": 1.1, "C4–H6": 1.1, "C4–H7": 1.1}, "bader_charge_e": -1.34, "bader_charges_e": {"C1": -0.38, "H2": 0.03, "N3": -1.39, "C4": 0.35, "H5": 0.02, "H6": 0.01, "H7": 0.02}, "work_function_eV": {"clean": 4.74, "with_it": 4.32}, "d_band_centre_of_the_bonded_atoms_when_clean_eV": -2.67, "largest_move_of_a_slab_atom_Å": 0.14, "poses_and_their_eV_above_it_on_the_structures_mesh": [["C to 1 Ni and 1 Si; N to 1 Si", 0.0], ["C to 1 Si; N to 1 Si", 0.07]], "structure_Å": "C1 0.00 0.00 1.15; H2 0.81 -0.09 1.90; N3 -1.20 -0.67 1.49; C4 -1.62 -0.77 2.88; H5 -2.57 -1.31 2.93; H6 -0.87 -1.31 3.48; H7 -1.75 0.24 3.31; Ni(s) 0.22 -0.57 -0.81; Si(s) 0.08 1.63 0.12; Si(s) -1.77 -1.53 0.05"}, "run_times": ["a search for a fragment's poses with the learned potential PET-MAD (115 atoms): 742 s on 16 vCPUs (AMD EPYC).", "relaxations with a learned potential, and not DFT (115 atoms): 23 s on one shared H100.", "rev-vdW-DF2 relaxation of a slab, 3 runs (108 to 115 atoms): 33 to 159 s each on 16 vCPUs (AMD EPYC).", "rev-vdW-DF2 single point on a slab, with a search for lower electronic states, 4 runs (108 to 115 atoms): 26 to 354 s each on 16 vCPUs (AMD EPYC).", "r²SCAN+rVV10 single point on a slab, with a search for lower electronic states, 2 runs (108 to 115 atoms): 128 to 155 s each on 16 vCPUs (AMD EPYC).", "optB88-vdW single point on a slab, with a search for lower electronic states, 2 runs (108 to 115 atoms): 47 to 52 s each on 16 vCPUs (AMD EPYC).", "RPBE single point on a slab, with a search for lower electronic states, 2 runs (108 to 115 atoms): 39 to 45 s each on 16 vCPUs (AMD EPYC).", "rev-vdW-DF2 force constants of an adsorbate by finite differences in the DFT code, 2 runs (115 atoms): 451 to 460 s each on 16 vCPUs (AMD EPYC)."]}